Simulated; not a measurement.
{"formula": "NaRhO2", "space_group": "R-3m", "property": "point defect", "of": {"defect": "Na on Rh's site"}, "method": {"name": "r²SCAN supercell at one k-point, searched from several starting structures in PBEsol, corrected for its size, and set against HSE06's band edges", "program": "VASP 6.6.1, with our DFT code for the band edges and the permittivity, and pydefect 0.10.1 for the correction"}, "notes": ["Charges from +4 to −2 were calculated, in a supercell of 80 atoms whose images lie 10.3 Å apart. There, at one mean-value k-point, away from Γ, VASP relaxed 23 defect structures with PBEsol, and then, with r²SCAN, the best at each charge that the defect held. A relaxation stops, often at its first step in the second functional, once it is predicted to gain under 4 meV more in the first or 8 meV in the second, and that gain is counted. One that runs out of steps may have up to 50 meV left. The size correction (after Kumagai and Oba) uses a static permittivity of 6.0 to 11.0 by axis.", "Each charge's spin was chosen at a k-point that splits degenerate levels, and in PBEsol unless another came close there, so a higher one may be the true one. Only the nearest neighbours are listed, so longer bonds may be left out. In such a compound of Rh, HSE06's gap may be too wide as well as too narrow, and the levels' depths err with it. The edges' error also passes into the formation energies of charged states, and of those with a shallow or localised carrier.", "The remaining notes are on the crystal's structure and ground state.", "In our tests on compounds of Rh, Ir, Pd, Pt or Au with oxygen or a halogen, the gap in r²SCAN was typically 30 to 50% narrower than HSE06's, which may itself be too wide."], "structure": {"cell": {"a": 3.116, "c": 15.318}, "sites": [["Na", "3a", 0, 0, 0], ["Rh", "3b", 0, 0, 0.5], ["O", "6c", 0, 0, 0.2337]], "relaxed_in": "r²SCAN", "starting_structure": "a measured one from the Crystallography Open Database"}, "values": {"host_band_gap_eV": 3.22, "stable_charges": null, "transition_levels": [{"charges": "+1/0", "above_valence_band_eV": null, "below_conduction_band_eV": null}, {"charges": "0/-1", "above_valence_band_eV": null, "below_conduction_band_eV": null}, {"charges": "-1/-2", "above_valence_band_eV": null, "below_conduction_band_eV": null}], "formation_energy_with_fermi_level_at_valence_band_top_eV": {"+1": null, "0": null, "-1": null, "-2": 3.23}, "formation_energy_with_fermi_level_in_mid_gap_eV": null, "growth_for_these_energies": {"favours_the_defect": "most", "chemical_potentials_from_elements_at_0_K_eV": {"Na": -1.95, "Rh": -1.25}, "in_equilibrium_with": ["solid Na₂RhO₃ (structure by analogy)"]}, "opposite_growth": {"chemical_potentials_from_elements_at_0_K_eV": {"Na": -2.35, "Rh": 0.0}, "in_equilibrium_with": ["elemental Rh", "solid NaRh₂O₄ from the Materials Project"], "adds_to_formation_energy_eV": 1.66}, "unpaired_electrons": {"+1": 3, "0": 2, "-1": 1, "-2": 0}}, "ground_state": {"method": "r²SCAN", "program": "our DFT code", "energy_above_hull_meV_per_atom": 0, "magnetic_order": "none"}, "notes_on_the_results": {"notes": ["Aligned by the mean electrostatic potential, HSE06's valence-band top lies 1.01 eV below r²SCAN's, and its conduction-band bottom 0.52 eV above r²SCAN's, whose gap is 1.69 eV with the supercell's settings. Unless it is said below, a deep level stays put while those edges move, so its depth changes by that edge's shift.", "At a charge of −2, it has 6 O at 2.25 Å, where Rh had 6 O at 2.07 Å. At a charge of −1, with one unpaired electron and 61% of the atoms' spin on four Rh and two O, it has 6 O at 2.25 Å, where Rh had 6 O at 2.07 Å. At a charge of 0, with two unpaired electrons, it has 6 O at 2.25 Å, where Rh had 6 O at 2.07 Å. At a charge of +1, with three unpaired electrons, it has 6 O at 2.25 Å, where Rh had 6 O at 2.07 Å.", "The following capture's numbers are only for information, and aren't settled, since the energy of one of its two charges isn't. At a charge of 0 the defect can capture an electron from the conduction-band bottom, which frees 1.75 eV. The atoms then move, by 0.5 amu^½ Å in mass-weighted distance, and give 0.17 eV to phonons, so the emission peaks at 1.58 eV. Of that relaxation, 0.11 eV is the correction for the cell's size, mostly for the ions' polarisation beyond it. The motion and its forces are only those within the cell. They relax too little within the cell for the phonons' energy to be told from noise, but by a classical estimate the band is 0.22 eV wide at half its height at 300 K. As it came, that energy is 61 meV, for a Huang–Rhys factor of 2.8, which is only for information. The two states' parabolas cross 3.6 eV up, which is the classical barrier to capture without light. Any error in HSE06's gap passes into these energies. With so little relaxation the barrier can't be told from noise either. The electron is taken from its band's edge, though by this method it first traps itself in this crystal, by 0.19 eV, which would lower the zero-phonon line by as much. In our tests in GaN, this method's emission peaks were 0.15 to 0.9 eV too low.", "This method gives each carrier all of its band edge's move from r²SCAN to HSE06, or none of it, though a carrier may really take a part. Carriers that several atoms near the defect share are given none, which may leave the calculated state too low at a charge of +1, 0 and −1. Carriers in a wide orbital are given all of it, which raises the calculated state by 4.0 eV at a charge of +2, and may be too much. So the energy at a charge of +2, +1, 0 or −1 turns on that, and isn't settled. That leaves the list of stable charges, the formation energy in mid-gap and the levels (+1/0), (0/−1) and (−1/−2) unsettled.", "These numbers aren't settled, and are only for information. The charges that came out stable are +1, 0, −1 and −2. With the Fermi level at the valence-band top, the formation energy came out at 2.48 eV at a charge of +2, −1.23 eV at +1, −0.20 eV at 0 and 1.26 eV at −1. Counted from the valence-band top, the runs put the level (+1/0) at 1.03 eV, the level (0/−1) at 1.46 eV and the level (−1/−2) at 1.97 eV. In mid-gap the formation energy came out at −0.35 eV.", "O₂ is taken as no richer than at 1000 K and 1 bar, and all else is at 0 K. With the Fermi level less than 1.60 eV below the conduction-band bottom its energy is below zero, so it would form until it had pushed the Fermi level back."], "on_the_method": {"known_error": "This sort of defect wasn't checked systematically, but donors' levels deeper than 0.1 eV were 0.4 eV from measured ones on average, and anion vacancies' 0.6 eV; formation energies were 0.5 eV off for Schottky and Frenkel pairs, nearly all in halides, and a like calculation of neutral oxygen vacancies was 0.8 eV off."}}, "run_times": {"this_property": ["Our DFT code, r²SCAN single point (4 atoms, 256 k-points): 4 s on 4 vCPUs (Intel Xeon).", "Our DFT code, HSE06 single point with band energies (4 atoms, 256 k-points, bands at 3 k-points): 19 s on 16 vCPUs (Intel Xeon).", "Our DFT code, r²SCAN single point with band energies (4 atoms, 500 k-points, bands at 4 k-points): 5 s on 4 vCPUs (Intel Xeon).", "Our DFT code, r²SCAN DFPT Γ-point phonons, permittivity and Born charges with their ground state (4 atoms, 432 k-points, further k-points of its own for the field's response): 22 s on 4 vCPUs (AMD EPYC).", "pydefect, finite-size charge corrections, 32 runs: 2 to 5 s each on 4 vCPUs, summing to 87 s.", "Its runs, timed or not, include those on the perfect crystal, and any on an element, but not those behind its hull of competing phases."]}}